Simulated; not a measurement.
{"step": "Mo(NH2)Cp2* → Mo(NH2)(Cp)* + (Cp)*", "abbreviations": {"Cp": "cyclopentadienyl, C5H5"}, "face": "β-Mo₂N(001)", "about": "Part of a network of reactions for the thermal atomic layer deposition of Mo2N on itself. The slab was cut from the crystal at rev-vdW-DF2's lattice (a = 4.244, c = 7.987 Å), and is 10.3 Å thick, with its lowest 67% of atoms held and Mo and N outermost. In rev-vdW-DF2 it had the lowest surface energy of 12 endings with the film's own formula, of 8 low-index faces that aren't polar, each in its smallest cell. In rev-vdW-DF2's tests of this slab with Cl, CO and an adatom, a finer k-mesh than the energies' moved an energy of adsorption by up to 0.03 eV (1.3%), a wider cell (where the site was the same) by 0.01 eV (0.4%), and more held layers by 0.01 eV (0.6%), where the percentages are of those energies' mean size. In rev-vdW-DF2 3.5% of the bulk crystal's phonon modes are imaginary, down to 125i cm⁻¹, so it may distort, though this slab didn't. By that functional's static energies this ending would take up more N wherever the film is stable, so a lone fragment here binds to a face that would probably be partly covered. Vibrations are taken on a rigid slab, so by the reduced mass the stretch of a bond to one of its N, other than H's, can be a quarter or more too low. The film is taken to be this form of the crystal, though it may grow in another, or be amorphous.", "method": "Plane-wave PAW DFT in our DFT code. rev-vdW-DF2 made the structures and vibrations, from starts that learned potentials proposed, and r²SCAN+rVV10, optB88-vdW and RPBE are single points on those structures. optB88-vdW is close kin to rev-vdW-DF2, so their agreement shows little, and RPBE has no dispersion, so it binds large fragments too weakly. A star marks what is adsorbed. Each fragment is alone in its cell on a clean face, where a film that grows is crowded and rough. Energies are electronic, with no zero-point energy unless they say so. The slab is Mo108N54, with its lowest 108 atoms held, in a cell of 1.62 nm² by 27.5 Å, with a dipole correction. Its k-mesh is 2×2 shifted for structures and 2×2 shifted for energies, which are extrapolated from a Gaussian smearing of 0.2 eV. Each energy had a search for lower electronic states. rev-vdW-DF2's also tested for a magnet, and the other methods have spin only where it found one. Wavenumbers are with the slab held still, so by the reduced mass the stretch of a bond to one of its atoms is too low, by up to about half where that atom is much the lighter. Reactants and products are each at their lowest found, and apart, from runs that aren't among those timed here. Atoms count as bonded within 1.22 times the sum of their covalent radii plus 0.1 Å, and hollows of different stacking aren't told apart.", "search": "The learned potential PET-MAD began 32 scans, and refined the lowest, which it also tried at 24 other places. Another learned potential climbed from 32 copies of the lowest tops. DFT tried 3 of the lowest paths, and a lower one may exist. Moves between sites and conformers are taken to be faster than the step. One calculator jumped between all these structures, which is the likely cause of any warning on its trajectory's energy.", "known_errors": ["Against 15 barriers of small molecules on Ru, Rh, Ir and NiAl, derived from measurements (three are those of functionals that match molecular beams, one of them RPBE), the mean absolute error was 0.41 eV (46% of the mean size) in rev-vdW-DF2, 0.50 (55%) in r²SCAN+rVV10, 0.35 (39%) in optB88-vdW and 0.16 (18%) in RPBE. On average rev-vdW-DF2 put the 7 from the gas 0.56 eV (77%) too low, the 5 splittings on the surface 0.29 eV (31%) too low and the 3 recombinations 0.28 eV (22%) too high. In rev-vdW-DF2, 29 differences between them of over 0.2 eV (0.87 on average) were 58% off, and 86% had the right sign. So rev-vdW-DF2 missed our pass mark (0.2 eV and 25%, with differences under 50% off and 85% right in sign). RPBE met it. Trends between faces are barely tested. No measured case had a halogen, a precursor or a large ligand, or was on Mo or a silicide.", "In all 26 whole reactions that were checked against tabulated enthalpies (of metal halides, carbonyls and RuO₄), all four methods put the way from the gaseous precursor to the film too far uphill, by a mean 1.6 to 1.9 eV a molecule (47% to 57% of the mean size). Their spread doesn't show this error, and how it's shared among the steps is unknown.", "A random 162 steps were searched again on PET-MAD alone, about three times as hard and from another seed. In rev-vdW-DF2 its top was over 0.1 eV lower (about 14% of a typical barrier) in 24, and that much higher in 11. Only 10 of the lower ones were converged saddles that lead to the products, and those were at most 0.5 eV lower.", "As a test of the program alone, VASP made r²SCAN+rVV10 single points on the same structures for 1099 steps of smaller fragments without spin. Its barriers differed from our DFT code's by a mean 0.004 eV (0.6% of their mean size), and by at most 0.03."], "outcome": "The top is a saddle that was converged on DFT's forces, with a negative curvature along its mode. DFT relaxations from its two sides gave the structures before and after it. Those could stop at 0.05 eV/Å, so either may be a shelf and no true minimum.", "top_above_the_reactants_eV": {"rev-vdW-DF2": 0.73, "r²SCAN+rVV10": 0.77, "optB88-vdW": 0.7, "RPBE": 0.73, "range": "0.07 eV, 10% of their mean size (0.07 eV without RPBE)"}, "reaction_energy_eV": {"rev-vdW-DF2": -0.72, "r²SCAN+rVV10": -0.7, "optB88-vdW": -0.65, "RPBE": -0.71, "range": "0.07 eV, 10% of their mean size (0.07 eV without RPBE)", "signs": "agree"}, "rates": {"about": "By transition-state theory, at kT/h over the highest in free energy of the top and the two sides, with no tunnelling, diffusion or count of equivalent paths. Where two fragments meet, a constant is per site, and is to be multiplied by both coverages. The adsorbate's atoms vibrate harmonically on a rigid slab, with imaginary modes and those under 50 cm⁻¹ raised to that, which understates the entropy of what is loosely bound.", "°C": [200, 300, 400], "forward": {"rev-vdW-DF2_zero_point_change_to_the_top_eV": -0.06, "rev-vdW-DF2_prefactor_over_the_top_at_300_°C_per_s": "3.9e+12", "log10_rate_constant_per_s": {"rev-vdW-DF2": [5.4, 6.7, 7.6], "r²SCAN+rVV10": [4.9, 6.3, 7.3], "optB88-vdW": [5.7, 6.9, 7.8], "RPBE": [5.4, 6.7, 7.6], "range": [0.8, 0.6, 0.5], "range_without_RPBE": [0.8, 0.6, 0.5]}}, "backward": {"rev-vdW-DF2_zero_point_change_to_the_top_eV": -0.01, "rev-vdW-DF2_prefactor_over_the_top_at_300_°C_per_s": "1.8e+12", "log10_rate_constant_per_s": {"rev-vdW-DF2": [-3.1, -0.4, 1.4], "r²SCAN+rVV10": [-3.4, -0.6, 1.3], "optB88-vdW": [-2.0, 0.5, 2.2], "RPBE": [-3.1, -0.4, 1.5], "range": [1.4, 1.1, 0.9], "range_without_RPBE": [1.4, 1.1, 0.9]}}}, "in_rev-vdW-DF2": {"apart": {"Mo(NH2)Cp2*": "Mo to 3 Mo and 1 N; C to 1 Mo (×2); C to 2 Mo (×2); H to 1 Mo (×2); N to 1 Mo", "Mo(NH2)(Cp)*": "Mo to 4 Mo; C to 1 Mo; H to 1 Mo; N to 1 Mo", "(Cp)*": "C to 1 Mo (×2); C to 2 Mo (×2); H to 1 Mo (×2)"}, "along_the_path": {"before": {"eV_against_the_top_on_the_structures_mesh": -0.75, "parting_Mo1–C12_Å": 2.22, "bonded": "Mo to 3 Mo and 1 N; C to 1 Mo (×2); C to 2 Mo (×2); H to 1 Mo (×2); N to 1 Mo"}, "top": {"eV_against_the_top_on_the_structures_mesh": 0.0, "parting_Mo1–C12_Å": 2.61, "bonded": "Mo to 2 Mo; C to 1 Mo (×2); C to 2 Mo (×2); N to 1 Mo"}, "after": {"eV_against_the_top_on_the_structures_mesh": -1.42, "parting_Mo1–C12_Å": 4.17, "bonded": "Mo to 4 Mo; C to 1 Mo (×3); C to 2 Mo (×2); H to 1 Mo (×2); N to 1 Mo"}}, "at_the_top": {"bonds_to_the_slab_Å": {"Mo1–Mo(s)": [2.56, 2.68], "C14–Mo(s)": [2.27], "C16–Mo(s)": [2.25, 2.59], "C18–Mo(s)": [2.32, 2.48], "C20–Mo(s)": [2.24], "N22–Mo(s)": [2.13]}, "own_bonds_Å": {"Mo1–C2": 2.37, "Mo1–C4": 2.39, "C2–C4": 1.42, "Mo1–C6": 2.36, "C4–C6": 1.42, "Mo1–C8": 2.29, "C6–C8": 1.43, "Mo1–C10": 2.28, "C2–C10": 1.44, "C8–C10": 1.45, "Mo1–C12": 2.61, "C12–C14": 1.5, "C14–C16": 1.47, "C16–C18": 1.48, "C12–C20": 1.51, "C18–C20": 1.48, "Mo1–N22": 2.12}, "bader_charge_e": -1.07, "bader_charges_e": {"Mo1": 0.97, "C2": -0.12, "C4": -0.1, "C6": -0.12, "C8": -0.15, "C10": -0.22, "C12": -0.15, "C14": -0.2, "C16": -0.25, "C18": -0.26, "C20": -0.2, "N22": -1.16}, "work_function_eV": {"clean": 4.16, "with_it": 3.63}, "d_band_centre_of_the_bonded_atoms_when_clean_eV": -0.31, "largest_move_of_a_slab_atom_Å": 0.22, "wavenumbers_cm-1": "103i 61 90 113 114 126 166 193 257 274 286 291 328 348 351 376 415 517 542 551 563 572 660 684 702 710 721 730 736 757 760 776 788 808 812 871 884 900 918 927 933 937 958 996 1023 1023 1035 1045 1094 1160 1188 1212 1223 1251 1289 1313 1348 1392 1397 1495 2642 2720 2725 2935 3010 3066 3130 3138 3145 3152 3361 3467", "structure_Å": "Mo1 0.00 0.00 1.81; C2 1.03 -1.89 2.80; H3 1.92 -2.40 2.45; C4 0.99 -0.88 3.80; H5 1.86 -0.42 4.27; C6 -0.37 -0.55 4.07; H7 -0.72 0.20 4.77; C8 -1.20 -1.35 3.22; H9 -2.28 -1.37 3.21; C10 -0.32 -2.18 2.42; H11 -0.64 -3.13 1.92; C12 1.72 1.86 2.44; H13 1.53 1.77 3.52; C14 3.14 1.60 2.06; H15 3.73 0.85 2.60; C16 3.76 2.86 1.60; H17 4.80 3.12 1.90; C18 2.71 3.90 1.53; H19 2.92 4.94 1.91; C20 1.44 3.26 1.94; H21 0.71 3.89 2.47; N22 -1.14 1.79 1.92; H23 -0.69 2.62 2.30; H24 -2.08 1.71 2.30; Mo(s) 1.25 -0.65 -0.33; Mo(s) -1.02 1.47 -0.19; Mo(s) 3.44 1.51 -0.19; Mo(s) 5.40 3.53 -0.28; Mo(s) 1.29 3.51 -0.28; Mo(s) 3.28 5.55 -0.22"}}, "notes": ["Whatever has over nine atoms other than H is in a wider cell than the rest. Each energy is taken against its own cell's clean slab."], "doubts": ["Some of these results are doubtful; see the notes after them."], "notes_on_the_results": {"doubts": ["Mo(NH2)Cp2* has a ring that lies on the slab, and holds its Mo by only one carbon, so it's well on the way to splitting."]}, "run_times": ["a search for a fragment's poses with the learned potential PET-MAD (186 atoms): 2,774 s on 16 vCPUs (Intel Xeon).", "a search for a step's saddles with the learned potential PET-MAD (186 atoms): 1,342 s on 16 vCPUs (AMD EPYC).", "rev-vdW-DF2 search for a saddle and its ends in our DFT code, with the learned potential PET-MAD choosing the steps, 2 runs (186 atoms): 3,375 to 5,271 s each on 16 vCPUs (Intel Xeon).", "rev-vdW-DF2 relaxation of a slab in our DFT code (162 atoms): 446 s on 16 vCPUs (Intel Xeon).", "rev-vdW-DF2 single point on a slab in our DFT code, with a search for lower electronic states, 3 runs (162 to 186 atoms): 73 to 807 s each on 16 vCPUs (AMD EPYC, Intel Xeon).", "r²SCAN+rVV10 single point on a slab in our DFT code, with a search for lower electronic states, 2 runs (162 to 186 atoms): 229 to 378 s each on 16 vCPUs (AMD EPYC, Intel Xeon).", "optB88-vdW single point on a slab in our DFT code, with a search for lower electronic states, 2 runs (162 to 186 atoms): 88 to 100 s each on 16 vCPUs (AMD EPYC, Intel Xeon).", "RPBE single point on a slab in our DFT code, with a search for lower electronic states, 2 runs (162 to 186 atoms): 68 to 95 s each on 16 vCPUs (AMD EPYC).", "searches for saddles and their ends with a learned potential, and not DFT (186 atoms): 46 s on one shared H100.", "rev-vdW-DF2 force constants of an adsorbate by finite differences in our DFT code, 4 runs (186 atoms): 1,942 to 2,507 s each on 16 vCPUs (AMD EPYC)."]}